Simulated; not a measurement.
{"formula": "Ba2Bi", "space_group": "P4/nmm", "property": "magnetic ground state among collinear orders", "method": {"name": "r²SCAN+rVV10", "program": "dft", "known_error": "On insulators without a U in our tests, it told rightly whether a magnet has a net moment or is an antiferromagnet in 124 of 135, missed measured ordered moments by 0.4 μB on average, and gave an order to 9 of 22 that really have none. Its competing phases and elements may have used any of our builds. Put on one zero, their energies agreed within 0.13 meV per atom in nine of ten, but about one magnetic run in fifty ended in another state."}, "notes": ["The moments are spins alone, and a site's is that within a sphere whose radius is about 0.4 of its atom's shortest bond.", "A label such as Ba1 counts that element's sites, in the structure's order.", "The values with spin–orbit coupling rest on a further run, with no atom moved and the spins started along c. All the others leave it out.", "Without spin–orbit coupling, the gap in r²SCAN+rVV10 of a compound of Pb, Bi or Po can be far wider than the real one, as it is in PbTe and Bi₂Te₃."], "caution": "Some of these results are doubtful; see the notes after them.", "values": {"magnetic_order": "antiferromagnetic", "kind_of_order_is_decided_in_this_method": true, "net_moment_μB_per_formula_unit": 0.0, "site_moments_μB": {"Ba1": [0.25, -0.25], "Ba2": [0.06, -0.06]}, "with_spin_orbit": {"sizes_of_spin_moments_μB": {"Ba": {"from": 0.06, "to": 0.25}}}, "without_it_on_the_same_k_points": {"sizes_of_spin_moments_μB": {"Ba": {"from": 0.06, "to": 0.25}}}, "list_of_orders": [{"order": "the ground state's order (spins opposed in all of the Ba1–Ba1 pairs at 9.72 Å)", "energy_meV_per_magnetic_atom": -6.2}, {"order": "parallel spins", "energy_meV_per_magnetic_atom": 0}, {"order": "no moments", "energy_meV_per_magnetic_atom": 216}]}, "structure": {"origin_choice": 2, "cell": {"a": 5.223, "c": 9.717}, "sites": [["Ba", "2a", 0.75, 0.25, 0], ["Ba", "2c", 0.25, 0.25, 0.3588], ["Bi", "2c", 0.25, 0.25, 0.7295]], "relaxed_in": "r²SCAN+rVV10", "starting_structure": "a calculated one from the Alexandria database"}, "ground_state": {"method": "r²SCAN+rVV10", "program": "dft", "energy_above_hull_meV_per_atom": 25}, "notes_on_the_results": {"notes": ["By their coarse meshes of k-points, the list's energies can be several meV off.", "Spins are parallel out to 8.26 Å, and opposed in all of the Ba1–Ba1 pairs at 9.72 Å and in all at 10.39 Å. The spins form alternating (001) layers, 9.7 Å apart.", "This is the lowest state found from nine collinear starts. The list's distances and energies, per magnetic atom, are from rougher runs with fewer k-points, on the structure relaxed from parallel spins. With the full k-points, and relaxed only where that promised a gain, this state lies 6.5 meV per magnetic atom below parallel spins. Relaxing this order promised next to no gain, so its structure is the one to which the parallel start relaxed. The atoms that count as magnetic here are half of the Ba."]}}